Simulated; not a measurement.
{"material": "amorphous SiO₂/largely crystalline HfO₂ with an oxide layer of 75% P and 25% Ge", "family": "dipole layers between amorphous silica and largely crystalline hafnia", "design": {"dopant": "P", "codopant": "Ge", "share": 25}, "added_cations_1e14_per_cm2": {"Ge": 1.81, "P": 5.44}, "method": "Learned potentials made this structure. NEP89 quenched the two films, and PET-MAD relaxed them, and then, with every mass set to 25 u, melted the middle of the stack at 5000 K, held it at 3200 K for 4.5 ps, cooled it to 1400 K in 9 ps and then to 100 K, and relaxed it. r²SCAN at 500 eV (PAW, Γ point, dipole correction) then relaxed it for up to 12 steps, towards 0.12 eV/Å. Atoms tagged 0 stayed where the potentials put them, and those tagged 2 moved as one body. The undoped stacks' and crystalline oxides' values were calculated beforehand in the DFT code, with the same PAW files. A threshold shift is the vacuum step of a blank, which is the same stack with a layer of HfO₂, less this stack's. In trials with P alone, no chain of bonds joined the silica to the hafnia in 3 of 16 cells. The shift of such a cell is that of two separate faces with the oxide between them, and not of a bonded gate stack.", "check_against_measurements": "This method missed its check: for six elements, differences between mean shifts were 0.32 V off, where 0.25 was allowed and predicting no change gives 0.44. That supports a large change's direction, and not its size. The other quantities are unchecked. No measured shift was compared for Ge. No measured shift was compared for P.", "limits": "There is no silicon channel, gate metal or fixed charge, and the layer was put at the interface by hand. The potentials have no explicit long-range electrostatics. PET-MAD's energies favour large dipoles more than r²SCAN's do, so it probably exaggerates differences between layers. The slab's free faces can set its gap. The melt's height is fixed by an assumed volume for each oxide, which the added thickness mostly repeats.", "note": "This is one small glass. Its step scatters from glass to glass by 0.6 to 1.2 V, depending on the layer, so only the mean of many is a prediction. A state's shares are as the DFT code divides it among the atoms, and another division would give other shares.", "zero_of_the_shifts": "The blank only adds HfO₂ to HfO₂, which should shift nothing, yet its vacuum step lies 0.26 ± 0.05 V from that of the stack with no layer, for an unknown cause. So the zero of these shifts is unsure by about that much, and those from the blank were mostly more negative than the measured ones. This layer's mean shift is negative from the blank and positive from the stack with no layer, so the calculation doesn't show which way it moves a threshold.", "threshold_shift_of_all_cells_V": {"mean": -0.185, "standard_error": 0.107, "cells": 119, "mean_from_the_stack_with_no_layer": 0.08}, "r2SCAN": {"vacuum_step_hafnia_less_silica_eV": -2.329, "slab_gap_eV": 3.614, "highest_filled_state_shares": {"O": 0.94, "Si": 0.01, "Hf": 0.01, "Ge": 0.0, "P": 0.04}, "lowest_empty_state_shares": {"O": 0.45, "Si": 0.0, "Hf": 0.52, "Ge": 0.03, "P": 0.0}, "threshold_shift_V": 0.471, "largest_force_left_eV_per_angstrom": 0.498, "dopants": {"Ge": {"effective_coordination_number": 4.31, "oxygen_bond_angstrom": 1.814, "share_of_its_oxygens_on_Si": 0.0, "share_of_its_oxygens_on_Hf": 0.78}, "P": {"effective_coordination_number": 3.93, "oxygen_bond_angstrom": 1.537, "share_of_its_oxygens_on_Si": 0.09, "share_of_its_oxygens_on_Hf": 0.74}}, "Si_O_Si_bridges": 46, "oxygens_on_one_Si": 4, "O_O_bonds": 0}, "structure_from_the_learned_potentials": {"cell_angstrom": [10.5, 10.5, 30.0], "elements": "O O Si O Si O O O O O Si Si O O O O O O O Si O O Si O O O O O Si O O O O Si O Si O Si O O Si O O O Si O O O Si O Si Si Si Si Si O O O O O O O O O Si Si Si Si O Si O Si Hf O O O Hf Hf O O O O O O Hf Hf O O O O O O O O O O O O O O O Hf Hf O O Hf Hf O O Hf Hf O O O Hf O O Hf Hf Hf O Hf O O O O O Hf O O Hf Hf O Hf O O O O Hf Hf O O Hf Hf Ge O Ge O O O P P P O O P O O O O O O P O O O O O O P O", "tags": "000100110111100000111011001101010000010101100100101111111100111110000000112212212121222121111221222222112111122221221122112121122211211112121112111111111111111111111111111", "positions_angstrom": [[3.497, 2.172, 6.212], [4.709, 10.22, 8.539], [0.591, 2.062, 8.574], [7.384, 2.528, 9.166], [2.102, 1.363, 6.222], [1.678, 7.81, 5.114], [0.659, 2.046, 10.163], [3.158, 3.342, 11.17], [9.574, 1.588, 8.23], [8.538, 0.556, 10.525], [7.042, 4.009, 9.646], [9.766, 5.091, 11.115], [5.743, 3.915, 10.617], [1.025, 2.388, 5.556], [9.637, 4.157, 6.305], [4.038, 8.484, 5.766], [7.383, 0.137, 8.181], [5.687, 0.768, 6.372], [4.776, 7.526, 10.741], [4.242, 4.456, 10.915], [10.451, 5.985, 9.967], [10.448, 8.305, 8.847], [4.601, 0.967, 9.542], [8.406, 4.47, 10.416], [1.365, 6.654, 7.494], [8.922, 6.267, 7.925], [8.369, 7.554, 10.295], [2.322, 7.748, 9.76], [2.509, 8.99, 5.872], [9.35, 10.353, 13.051], [2.26, 10.498, 5.347], [3.203, 0.987, 10.355], [4.19, 7.248, 8.143], [8.236, 1.189, 9.049], [9.948, 6.637, 5.579], [6.011, 10.142, 7.513], [7.526, 5.428, 5.885], [3.737, 6.987, 9.634], [5.747, 3.474, 6.287], [5.393, 9.963, 13.48], [4.978, 2.168, 6.826], [9.275, 6.074, 12.306], [0.431, 4.151, 11.688], [4.911, 2.234, 8.469], [9.001, 5.64, 6.434], [8.398, 0.334, 15.706], [5.216, 6.1, 6.247], [1.629, 1.094, 7.77], [0.432, 2.545, 11.682], [0.963, 3.523, 7.934], [5.226, 6.695, 12.059], [9.491, 7.057, 9.218], [5.608, 0.722, 12.409], [3.066, 1.842, 11.742], [8.1, 7.103, 11.855], [3.655, 5.378, 9.733], [4.333, 5.373, 12.252], [1.63, 1.798, 12.487], [6.573, 4.87, 8.34], [2.074, 9.091, 7.425], [4.792, 8.974, 17.272], [5.656, 0.655, 10.768], [9.467, 2.248, 12.268], [4.321, 1.646, 12.748], [8.586, 0.906, 12.112], [6.244, 4.941, 6.732], [4.938, 7.596, 6.774], [1.471, 7.997, 8.42], [6.199, 8.6, 7.047], [1.042, 6.544, 5.896], [1.518, 5.007, 5.612], [0.704, 3.779, 6.331], [7.271, 1.337, 18.466], [1.31, 0.375, 19.098], [6.382, 6.563, 23.071], [9.882, 4.04, 22.881], [1.924, 0.82, 17.295], [8.132, 5.448, 23.363], [8.127, 9.327, 24.817], [8.225, 0.208, 21.237], [6.382, 4.038, 22.879], [3.158, 9.237, 12.564], [2.881, 6.562, 23.072], [3.756, 0.259, 18.599], [4.631, 5.448, 23.363], [1.13, 0.2, 23.349], [8.134, 6.888, 24.883], [6.25, 1.655, 20.061], [9.88, 1.319, 23.063], [2.185, 2.743, 17.972], [3.62, 6.62, 18.604], [6.028, 4.752, 19.712], [9.337, 1.251, 18.132], [4.629, 9.328, 24.821], [4.631, 6.887, 24.886], [8.157, 5.054, 21.287], [6.378, 9.291, 22.867], [4.629, 4.074, 24.832], [9.881, 6.565, 23.061], [4.629, 1.632, 24.878], [9.882, 9.294, 22.865], [6.382, 8.037, 24.453], [3.54, 7.499, 16.662], [2.034, 7.936, 20.346], [2.881, 9.288, 22.867], [5.516, 6.713, 19.71], [6.858, 3.494, 20.872], [1.67, 9.143, 16.978], [4.549, 0.22, 21.294], [1.13, 5.448, 23.362], [9.882, 8.036, 24.448], [1.132, 4.074, 24.834], [1.13, 1.631, 24.88], [7.041, 3.156, 17.485], [2.881, 8.037, 24.454], [2.88, 1.315, 23.061], [7.323, 9.834, 18.85], [8.495, 8.117, 18.862], [9.881, 2.781, 24.461], [6.381, 2.781, 24.459], [9.094, 3.305, 16.142], [8.726, 9.194, 14.471], [8.13, 4.074, 24.835], [4.245, 6.094, 21.145], [2.879, 4.038, 22.878], [0.826, 4.812, 18.638], [7.104, 7.828, 20.393], [4.629, 0.199, 23.347], [1.126, 6.887, 24.883], [6.38, 1.315, 23.065], [6.347, 9.802, 20.742], [10.123, 0.873, 20.208], [8.13, 1.632, 24.881], [9.778, 4.633, 20.152], [1.084, 10.347, 21.335], [8.66, 2.782, 20.139], [1.08, 5.791, 21.168], [1.13, 9.327, 24.82], [0.157, 8.012, 21.152], [8.131, 0.202, 23.348], [7.448, 7.734, 15.63], [7.937, 8.24, 12.945], [2.998, 9.824, 20.392], [2.881, 2.781, 24.457], [2.693, 6.111, 20.256], [5.26, 6.439, 16.137], [9.481, 1.519, 16.336], [9.822, 9.286, 19.839], [9.952, 7.882, 17.383], [6.9, 6.934, 17.927], [4.571, 10.487, 17.288], [6.748, 6.658, 16.402], [4.182, 8.907, 13.555], [1.59, 6.882, 16.284], [0.017, 8.515, 15.096], [1.71, 3.652, 19.091], [8.807, 4.8, 18.232], [0.737, 2.892, 20.099], [3.614, 0.515, 16.215], [4.698, 8.626, 20.075], [6.738, 6.237, 11.869], [0.616, 1.322, 15.91], [8.133, 4.118, 17.076], [5.847, 0.775, 17.176], [7.109, 1.2, 12.756], [2.905, 4.281, 19.828], [5.043, 7.597, 13.365], [7.505, 5.256, 16.139], [3.671, 8.608, 14.979], [0.643, 8.093, 16.443], [9.586, 6.797, 19.984]]}, "structure_after_r2SCAN": {"cell_angstrom": [10.5, 10.5, 30.0], "elements": "O O Si O Si O O O O O Si Si O O O O O O O Si O O Si O O O O O Si O O O O Si O Si O Si O O Si O O O Si O O O Si O Si Si Si Si Si O O O O O O O O O Si Si Si Si O Si O Si Hf O O O Hf Hf O O O O O O Hf Hf O O O O O O O O O O O O O O O Hf Hf O O Hf Hf O O Hf Hf O O O Hf O O Hf Hf Hf O Hf O O O O O Hf O O Hf Hf O Hf O O O O Hf Hf O O Hf Hf Ge O Ge O O O P P P O O P O O O O O O P O O O O O O P O", "tags": "000100110111100000111011001101010000010101100100101111111100111110000000112212212121222121111221222222112111122221221122112121122211211112121112111111111111111111111111111", "positions_angstrom": [[3.497, 2.172, 6.212], [4.709, 10.22, 8.539], [0.591, 2.062, 8.574], [7.401, 2.538, 9.164], [2.102, 1.363, 6.222], [1.678, 7.81, 5.114], [0.718, 2.065, 10.158], [3.287, 3.378, 11.233], [9.574, 1.588, 8.23], [8.568, 0.58, 10.526], [7.092, 4.028, 9.629], [9.788, 5.128, 11.108], [5.852, 3.978, 10.662], [1.025, 2.388, 5.556], [9.637, 4.157, 6.305], [4.038, 8.484, 5.766], [7.383, 0.137, 8.181], [5.687, 0.768, 6.372], [4.78, 7.599, 10.757], [4.353, 4.508, 10.963], [10.461, 6.047, 9.983], [10.448, 8.305, 8.847], [4.6, 0.985, 9.523], [8.451, 4.515, 10.368], [1.365, 6.654, 7.494], [8.922, 6.267, 7.925], [8.4, 7.575, 10.378], [2.33, 7.757, 9.763], [2.509, 8.99, 5.872], [9.543, 10.695, 13.03], [2.26, 10.498, 5.347], [3.252, 1.007, 10.417], [4.19, 7.248, 8.143], [8.236, 1.189, 9.049], [9.948, 6.637, 5.579], [6.011, 10.142, 7.513], [7.526, 5.428, 5.885], [3.756, 7.018, 9.643], [5.747, 3.474, 6.287], [5.523, 9.889, 13.163], [4.978, 2.168, 6.826], [9.238, 6.016, 12.339], [0.545, 4.261, 11.627], [4.911, 2.234, 8.469], [9.001, 5.64, 6.434], [8.778, 0.917, 15.745], [5.216, 6.1, 6.247], [1.629, 1.094, 7.77], [0.507, 2.66, 11.639], [0.963, 3.523, 7.934], [5.17, 6.875, 12.152], [9.473, 7.079, 9.228], [5.705, 0.802, 12.312], [3.132, 1.88, 11.798], [8.263, 7.266, 12.004], [3.72, 5.417, 9.798], [4.511, 5.419, 12.288], [1.67, 1.924, 12.504], [6.573, 4.87, 8.34], [2.074, 9.091, 7.425], [5.053, 9.621, 17.451], [5.736, 0.759, 10.691], [9.471, 2.483, 12.118], [4.433, 1.69, 12.766], [8.656, 1.097, 12.052], [6.244, 4.941, 6.732], [4.938, 7.596, 6.774], [1.471, 7.997, 8.42], [6.199, 8.6, 7.047], [1.042, 6.544, 5.896], [1.518, 5.007, 5.612], [0.704, 3.779, 6.331], [7.502, 2.064, 18.437], [1.247, 1.237, 18.885], [6.981, 7.437, 23.183], [10.481, 4.914, 22.993], [2.185, 1.592, 17.282], [8.731, 6.321, 23.475], [8.726, 10.2, 24.929], [8.74, 1.03, 21.381], [6.981, 4.912, 22.991], [2.995, 9.756, 12.834], [3.48, 7.436, 23.184], [3.967, 0.91, 18.744], [5.23, 6.322, 23.475], [1.729, 1.074, 23.461], [8.734, 7.762, 24.995], [6.814, 2.501, 20.146], [10.48, 2.193, 23.175], [2.652, 3.469, 18.024], [4.096, 7.346, 18.783], [6.612, 5.547, 19.886], [9.482, 2.163, 18.155], [5.228, 10.201, 24.932], [5.23, 7.761, 24.998], [8.732, 5.888, 21.414], [6.978, 10.165, 22.979], [5.228, 4.948, 24.944], [10.48, 7.439, 23.173], [5.228, 2.506, 24.989], [10.481, 10.168, 22.977], [6.981, 8.911, 24.565], [3.874, 8.132, 16.8], [2.568, 8.711, 20.545], [3.48, 10.162, 22.978], [6.054, 7.464, 19.848], [7.449, 4.28, 21.029], [2.031, 9.813, 17.066], [5.181, 1.042, 21.417], [1.729, 6.322, 23.474], [10.481, 8.909, 24.56], [1.731, 4.948, 24.946], [1.73, 2.505, 24.992], [7.334, 3.949, 17.58], [3.48, 8.911, 24.566], [3.479, 2.188, 23.173], [7.784, 10.594, 18.969], [9.004, 8.89, 19.004], [10.48, 3.655, 24.573], [6.98, 3.654, 24.571], [9.369, 4.014, 16.172], [9.093, 9.64, 14.538], [8.729, 4.947, 24.947], [4.783, 6.802, 21.281], [3.478, 4.912, 22.99], [1.341, 5.561, 18.73], [7.64, 8.577, 20.543], [5.228, 1.072, 23.459], [1.725, 7.76, 24.995], [6.98, 2.189, 23.177], [6.941, 10.571, 20.869], [10.548, 1.735, 20.344], [8.73, 2.506, 24.993], [10.344, 5.392, 20.284], [1.701, 11.312, 21.353], [9.305, 3.582, 20.472], [1.654, 6.519, 21.284], [1.729, 10.2, 24.931], [0.685, 8.792, 21.249], [8.73, 1.075, 23.46], [7.72, 8.478, 15.745], [8.576, 8.375, 13.101], [3.623, 10.53, 20.685], [3.48, 3.654, 24.569], [3.239, 6.8, 20.363], [5.636, 7.094, 16.351], [9.726, 2.217, 16.371], [10.258, 10.052, 20.044], [10.311, 8.598, 17.459], [7.333, 7.714, 18.072], [4.783, 11.121, 17.426], [7.117, 7.38, 16.564], [4.125, 9.205, 13.578], [1.935, 7.513, 16.453], [0.427, 9.124, 15.164], [2.225, 4.387, 19.153], [9.243, 5.417, 18.361], [1.297, 3.652, 20.204], [3.889, 1.112, 16.301], [5.246, 9.367, 20.29], [6.751, 6.801, 12.292], [0.88, 2.104, 15.943], [8.505, 4.83, 17.187], [6.059, 1.401, 17.283], [7.181, 1.302, 12.726], [3.441, 5.001, 19.872], [4.441, 7.677, 13.365], [7.932, 6.038, 16.295], [3.996, 9.178, 15.114], [1.026, 8.762, 16.533], [10.152, 7.565, 20.082]]}, "run_times": ["melt and quench of 2 cells with the learned potential PET-MAD, 64 runs (171 atoms): 2,592 to 8,457 s each on 4 vCPUs (AMD EPYC, Intel Xeon).", "r²SCAN relaxation, 127 runs (171 atoms): 116 to 1,870 s each on 16 vCPUs (AMD EPYC, Intel Xeon).", "HSE06 single point, 4 runs (171 atoms): 499 to 594 s each on 16 vCPUs (AMD EPYC)."]}